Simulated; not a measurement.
{"formula": "Fe2GeO5", "space_group": "P-1", "property": "electric field gradients and quadrupole couplings", "method": {"name": "r²SCAN+U (U = 2.5 eV on Fe)", "program": "dft", "known_error": "In our tests on 74 crystals, none a known magnet or with a U, 83 quadrupole couplings lay typically 10% from the measured ones, but small ones can be far off, and in four salts with nearly degenerate d orbitals Fe's Mössbauer splittings were mostly 1.6 to 3 times too large."}, "notes": ["The gradients are for atoms at rest. Vzz is the tensor's principal value of largest size. A coupling is the size of eQVzz/h, for the isotope's tabulated quadrupole moment Q (Stone, IAEA, INDC(NDS)-0833, 2021). A site's number counts its element's sites in the structure's order.", "The gradients are those of the magnetic state, whose order, uneven filling of the orbitals or slight distortion can give a site a gradient or an asymmetry that the structure's symmetry forbids. Where it makes a site's atoms differ, the largest is given. An NQR line leaves out the hyperfine field of that order, which would split it.", "The remaining notes are on the crystal's structure and ground state.", "In our tests on oxides, the gap in r²SCAN with a U missed measured ones by 0.5 eV on average, and was about as often too wide as too narrow.", "r²SCAN+U can choose the wrong magnetic order, or give one to a crystal that really has none."], "caution": "Some of these results are doubtful; see the notes after them.", "structure": {"cell": {"a": 5.939, "b": 7.556, "c": 8.384, "alpha": 74.11, "beta": 90.43, "gamma": 78.92}, "sites": [["Fe", "2i", 0.0402, 0.3327, 0.2962], ["Fe", "2i", 0.1348, 0.905, 0.3827], ["Fe", "2i", 0.3308, 0.1131, 0.0795], ["Fe", "2i", 0.4503, 0.7049, 0.6984], ["Ge", "2i", 0.2101, 0.7035, 0.0626], ["Ge", "2i", 0.3163, 0.2889, 0.6662], ["O", "2i", 0.0337, 0.2948, 0.0566], ["O", "2i", 0.0706, 0.2827, 0.5522], ["O", "2i", 0.1378, 0.8775, 0.6301], ["O", "2i", 0.1632, 0.8949, 0.1497], ["O", "2i", 0.2614, 0.4982, 0.7281], ["O", "2i", 0.2591, 0.5014, 0.235], ["O", "2i", 0.3168, 0.1251, 0.3139], ["O", "2i", 0.3733, 0.1047, 0.8519], ["O", "2i", 0.4419, 0.7148, 0.9345], ["O", "2i", 0.4465, 0.7281, 0.4558]], "relaxed_in": "r²SCAN+U (U = 2.5 eV on Fe)", "starting_structure": "a calculated one from the Materials Cloud three-dimensional crystals database, as copied in the data set Massive Atomic Diversity"}, "values": {"sites": {"Fe1": {"Vzz_1e21_V_per_m2": 5.47, "asymmetry": 0.42}, "Fe2": {"Vzz_1e21_V_per_m2": -3.42, "asymmetry": 0.5}, "Fe3": {"Vzz_1e21_V_per_m2": -4.56, "asymmetry": 0.66}, "Fe4": {"Vzz_1e21_V_per_m2": -3.0, "asymmetry": 0.48}, "Ge1": {"Vzz_1e21_V_per_m2": 2.65, "asymmetry": 0.3, "isotope": "73Ge", "quadrupole_coupling_size_MHz": 12.5, "highest_NQR_line_MHz": 2.08}, "Ge2": {"Vzz_1e21_V_per_m2": 2.67, "asymmetry": 0.12, "isotope": "73Ge", "quadrupole_coupling_size_MHz": 12.7, "highest_NQR_line_MHz": 2.11}, "O1": {"Vzz_1e21_V_per_m2": 8.98, "asymmetry": 0.85, "Vzz_axis": "towards a neighbouring Ge", "isotope": "17O", "quadrupole_coupling_size_MHz": 5.56, "highest_NQR_line_MHz": 1.51}, "O2": {"Vzz_1e21_V_per_m2": 9.04, "asymmetry": 0.87, "Vzz_axis": "towards a neighbouring Ge", "isotope": "17O", "quadrupole_coupling_size_MHz": 5.6, "highest_NQR_line_MHz": 1.51}, "O3": {"Vzz_1e21_V_per_m2": 3.5, "asymmetry": 0.7, "Vzz_axis": "towards a neighbouring Fe", "isotope": "17O", "quadrupole_coupling_size_MHz": 2.16, "highest_NQR_line_MHz": 0.601}, "O4": {"Vzz_1e21_V_per_m2": 9.53, "asymmetry": 0.64, "Vzz_axis": "towards a neighbouring Ge", "isotope": "17O", "quadrupole_coupling_size_MHz": 5.9, "highest_NQR_line_MHz": 1.66}, "O5": {"Vzz_1e21_V_per_m2": 9.38, "asymmetry": 0.67, "Vzz_axis": "towards a neighbouring Ge", "isotope": "17O", "quadrupole_coupling_size_MHz": 5.81, "highest_NQR_line_MHz": 1.62}, "O6": {"Vzz_1e21_V_per_m2": 9.32, "asymmetry": 0.68, "Vzz_axis": "towards a neighbouring Ge", "isotope": "17O", "quadrupole_coupling_size_MHz": 5.77, "highest_NQR_line_MHz": 1.61}, "O7": {"Vzz_1e21_V_per_m2": 3.96, "asymmetry": 0.8, "Vzz_axis": "towards a neighbouring Fe", "isotope": "17O", "quadrupole_coupling_size_MHz": 2.45, "highest_NQR_line_MHz": 0.67}, "O8": {"Vzz_1e21_V_per_m2": 9.78, "asymmetry": 0.53, "Vzz_axis": "towards a neighbouring Ge", "isotope": "17O", "quadrupole_coupling_size_MHz": 6.05, "highest_NQR_line_MHz": 1.73}, "O9": {"Vzz_1e21_V_per_m2": 9.64, "asymmetry": 0.68, "Vzz_axis": "towards a neighbouring Ge", "isotope": "17O", "quadrupole_coupling_size_MHz": 5.97, "highest_NQR_line_MHz": 1.66}, "O10": {"Vzz_1e21_V_per_m2": 9.29, "asymmetry": 0.74, "Vzz_axis": "towards a neighbouring Ge", "isotope": "17O", "quadrupole_coupling_size_MHz": 5.75, "highest_NQR_line_MHz": 1.59}}}, "ground_state": {"method": "r²SCAN+U", "program": "dft", "energy_above_hull_meV_per_atom": 28, "magnetic_order": "ferrimagnetic"}, "notes_on_the_results": {"notes": ["By Löwdin's projections, O4's p orbital along the axis of Vzz holds 1.57 electrons, and the two across it 1.79 each on average; O8's p orbital along the axis of Vzz holds 1.57 electrons, and the two across it 1.79 each on average; O9's p orbital along the axis of Vzz holds 1.57 electrons, and the two across it 1.79 each on average. These counts move charge from anions to cations, so they compare only between sites with like neighbours, and to about 0.03 electron. In our tests such counts followed large changes of a gradient, but not always those of about 10%.", "Where the asymmetry is near 1, Vzz's sign and axis say little.", "The remaining notes are on the crystal's structure and ground state.", "Its opposed Fe moments are equal, as in an antiferromagnet, and it counts as ferrimagnetic only because no symmetry relates their sites.", "In rougher runs, whose k-points may differ, another magnetic order has nearly the lowest one's energy, and a gap in r²SCAN+U that is about 0.3 eV wider."]}, "run_times": {"this_property": ["r²SCAN+U single point with electric field gradients (32 atoms, 144 k-points, spin-polarised): 57 s on 16 vCPUs (AMD EPYC).", "r²SCAN+U single point (32 atoms, 144 k-points, spin-polarised): 71 s on 16 vCPUs (AMD EPYC).", "Together these used 34 vCPU-minutes."]}}